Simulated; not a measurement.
{"material": "amorphous Ta₀.₇Dy₀.₃O₂.₂ on GaN", "family": "amorphous insulators on GaN and silicon carbide", "design": {"channel": "GaN", "host": "Ta", "guest": "Dy", "share": 0.3, "nitrogen": 0}, "what": "one cell of amorphous Ta₀.₇Dy₀.₃O₂.₂", "formula": "Dy9Ta21O66", "method": "Quenched from the melt with the learned potential PET-MAD, which also gave the vibrations, and relaxed with its cell in r²SCAN (our DFT code). The gap with vibrations is from one snapshot, so its difference from the gap at rest is noisy. A gap is at Γ. It passes over one filled level for every 20 anions, and up to as many empty ones that are spread over fewer than ten atoms. The optical permittivity is from r²SCAN in VASP.", "check_against_measurements": {"summary": "Barriers for holes were compared with 18 photoemission values from three groups, mostly of simple oxides on GaN. A change of insulator within one group's values was 0.63 eV off, against 1.03 eV for predicting no change, but among the metal oxides alone it was hardly better than predicting no change. Barriers for electrons failed the same check (1.6 eV off, no better than no change), and oxynitrides, the interface's own dipole and the other properties are unchecked.", "properties": {"barrier for holes": {"bar": "missed, with an error in a change of 0.63 eV, where 0.5 was allowed and predicting no change gives 1.03", "least_change_taken_as_resolved": "0.65 eV"}}, "failed": {"barrier for electrons": "an error in a change of 1.63 eV, against a bar of 0.50 and 1.60 for predicting no change"}}, "caveats": ["The learned potential treated Dy as Y. DFT has Dy with its 4f shell in the core, so the edges leave out any 4f levels.", "The hybrid's gaps of these glasses can miss those of real films by about 2 eV either way. Silica's is 9.9 eV against a measured 8.9 (Afanas'ev and Stesmans, 2000), and MgO's barriers on GaN are 2.3 eV for holes and 0.1 for electrons, against a measured 1.2 and 2.8 (Supardan and colleagues, 2019)."], "caution": "Some of these results are doubtful; see the notes after them.", "quench_ps": 13.8, "partly_crystallised": false, "density_g_cm3": 7.499, "optical_permittivity_zz": 4.04, "gap_ev": {"r2scan": 4.088, "hse06": 5.15, "dielectric_dependent_pbe0": 5.896, "dielectric_dependent_pbe0_with_vibrations": 5.438}, "cations": {"Dy": {"anions_around": 6.667, "median_bond_angstrom": 2.303}, "Ta": {"anions_around": 5.667, "median_bond_angstrom": 1.966}}, "largest_force_left_ev_angstrom": 0.05, "structure_from_learned_potential": {"lattice_angstrom": [[11.33, 0.0, 0.0], [0.0, 11.33, 0.0], [0.0, 0.0, 11.33]], "sites_fractional": [["O", 0.6458, 0.6168, 0.9589], ["Ta", 0.801, 0.8317, 0.5166], ["O", 0.9531, 0.1357, 0.2584], ["O", 0.2485, 0.622, 0.0873], ["Ta", 0.0753, 0.387, 0.37], ["Ta", 0.3812, 0.9246, 0.6786], ["O", 0.1009, 0.9325, 0.3598], ["O", 0.8288, 0.5579, 0.7763], ["O", 0.3788, 0.0271, 0.8166], ["O", 0.9792, 0.0681, 0.9933], ["Ta", 0.368, 0.7318, 0.1159], ["O", 0.3355, 0.7695, 0.7067], ["Ta", 0.9287, 0.4502, 0.8729], ["O", 0.2591, 0.3247, 0.0739], ["O", 0.7721, 0.1822, 0.4795], ["Dy", 0.9659, 0.7018, 0.7361], ["Ta", 0.3455, 0.3353, 0.5016], ["O", 0.5558, 0.6533, 0.7254], ["Ta", 0.4951, 0.5873, 0.8722], ["O", 0.6787, 0.7393, 0.1946], ["O", 0.585, 0.4582, 0.7905], ["Dy", 0.974, 0.1838, 0.832], ["O", 0.8051, 0.9488, 0.2134], ["O", 0.4788, 0.3586, 0.2109], ["O", 0.8936, 0.7648, 0.3748], ["O", 0.9578, 0.3558, 0.7305], ["O", 0.9974, 0.1568, 0.6213], ["O", 0.7767, 0.6958, 0.6102], ["O", 0.4619, 0.8487, 0.2303], ["O", 0.9526, 0.3643, 0.4755], ["Dy", 0.5803, 0.0984, 0.4983], ["O", 0.6035, 0.2969, 0.0144], ["O", 0.4112, 0.2725, 0.8715], ["O", 0.326, 0.5679, 0.8137], ["O", 0.4322, 0.4745, 0.9868], ["O", 0.6322, 0.0985, 0.9001], ["O", 0.8189, 0.3152, 0.9124], ["O", 0.4959, 0.277, 0.4651], ["O", 0.0197, 0.8391, 0.8673], ["Ta", 0.314, 0.1741, 0.7885], ["Dy", 0.2099, 0.4851, 0.9639], ["Dy", 0.7698, 0.3529, 0.1026], ["O", 0.7526, 0.1552, 0.1286], ["O", 0.2035, 0.2899, 0.4141], ["O", 0.6238, 0.5299, 0.5135], ["Ta", 0.7953, 0.1391, 0.3027], ["O", 0.3763, 0.4634, 0.3916], ["Ta", 0.6053, 0.108, 0.0601], ["Ta", 0.8615, 0.2639, 0.6003], ["O", 0.669, 0.8425, 0.4108], ["O", 0.3124, 0.4567, 0.6101], ["O", 0.0283, 0.3565, 0.2206], ["O", 0.8541, 0.7651, 0.0387], ["O", 0.147, 0.5368, 0.3619], ["O", 0.8024, 0.9415, 0.8616], ["Ta", 0.9377, 0.9, 0.296], ["Dy", 0.6463, 0.2793, 0.8118], ["O", 0.8006, 0.1648, 0.73], ["O", 0.7398, 0.3779, 0.6449], ["O", 0.5508, 0.8981, 0.7582], ["Dy", 0.0653, 0.9959, 0.547], ["O", 0.4301, 0.6225, 0.2421], ["O", 0.0345, 0.888, 0.1431], ["O", 0.2291, 0.9815, 0.6418], ["O", 0.1684, 0.174, 0.8569], ["O", 0.3346, 0.6713, 0.4979], ["Dy", 0.0944, 0.2068, 0.1041], ["O", 0.6329, 0.0567, 0.3106], ["O", 0.8629, 0.5166, 0.0277], ["O", 0.0428, 0.3467, 0.9603], ["O", 0.8804, 0.9895, 0.4271], ["O", 0.743, 0.3001, 0.2944], ["O", 0.45, 0.7199, 0.9744], ["Ta", 0.6793, 0.5492, 0.6638], ["O", 0.3177, 0.2212, 0.6274], ["Ta", 0.6189, 0.8833, 0.2494], ["O", 0.0536, 0.5642, 0.8653], ["Ta", 0.4289, 0.3185, 0.0655], ["O", 0.2789, 0.8694, 0.0736], ["O", 0.6976, 0.5127, 0.1887], ["O", 0.5815, 0.1315, 0.6875], ["O", 0.4511, 0.9645, 0.5378], ["Ta", 0.6715, 0.002, 0.7574], ["Ta", 0.7482, 0.636, 0.0808], ["Ta", 0.1882, 0.9191, 0.2043], ["Ta", 0.28, 0.62, 0.6552], ["O", 0.6144, 0.9482, 0.0869], ["Dy", 0.5908, 0.4367, 0.3419], ["O", 0.2491, 0.7641, 0.2777], ["O", 0.4475, 0.1464, 0.091], ["O", 0.7268, 0.9588, 0.6029], ["O", 0.9528, 0.8513, 0.6053], ["Ta", 0.302, 0.6161, 0.3489], ["O", 0.2091, 0.0769, 0.1893], ["Ta", 0.9225, 0.9067, 0.9727], ["O", 0.1232, 0.6388, 0.643]]}, "structure_after_r2scan": {"lattice_angstrom": [[10.72, -0.163, -0.108], [-0.163, 11.324, 0.093], [-0.108, 0.093, 11.53]], "sites_fractional": [["O", 0.6276, 0.6369, 0.9634], ["Ta", 0.8156, 0.8405, 0.515], ["O", 0.9688, 0.1081, 0.2674], ["O", 0.1952, 0.5949, 0.0523], ["Ta", 0.063, 0.3839, 0.3637], ["Ta", 0.3972, 0.9279, 0.7045], ["O", 0.1339, 0.9372, 0.3691], ["O", 0.8243, 0.5658, 0.766], ["O", 0.3697, 0.0229, 0.8453], ["O", 0.0064, 0.0644, 0.9897], ["Ta", 0.3142, 0.7057, 0.0864], ["O", 0.3116, 0.7823, 0.7075], ["Ta", 0.9097, 0.4543, 0.867], ["O", 0.2561, 0.3091, 0.0718], ["O", 0.7674, 0.1827, 0.4822], ["Dy", 0.9834, 0.7, 0.7312], ["Ta", 0.3524, 0.3401, 0.4943], ["O", 0.5232, 0.6419, 0.7017], ["Ta", 0.4832, 0.5831, 0.8654], ["O", 0.65, 0.7389, 0.197], ["O", 0.5944, 0.4677, 0.7994], ["Dy", 0.9635, 0.1855, 0.8408], ["O", 0.794, 0.9466, 0.2387], ["O", 0.4834, 0.3623, 0.2069], ["O", 0.9106, 0.7851, 0.3815], ["O", 0.9513, 0.3571, 0.73], ["O", 0.9948, 0.1615, 0.6251], ["O", 0.7792, 0.699, 0.6033], ["O", 0.432, 0.9052, 0.2842], ["O", 0.9428, 0.3699, 0.476], ["Dy", 0.5711, 0.0931, 0.5091], ["O", 0.614, 0.2938, 0.0205], ["O", 0.4212, 0.2664, 0.8638], ["O", 0.3147, 0.5545, 0.7972], ["O", 0.4235, 0.4678, 0.9777], ["O", 0.646, 0.0938, 0.9043], ["O", 0.8074, 0.3112, 0.9049], ["O", 0.5052, 0.2766, 0.4551], ["O", 0.0427, 0.8182, 0.8811], ["Ta", 0.3137, 0.1651, 0.7777], ["Dy", 0.2028, 0.4435, 0.9344], ["Dy", 0.8017, 0.3534, 0.1066], ["O", 0.7669, 0.1506, 0.1353], ["O", 0.1966, 0.2904, 0.4116], ["O", 0.6241, 0.5327, 0.5024], ["Ta", 0.7952, 0.1322, 0.3159], ["O", 0.3871, 0.4685, 0.3756], ["Ta", 0.6127, 0.1073, 0.059], ["Ta", 0.8603, 0.271, 0.6032], ["O", 0.6657, 0.8429, 0.4172], ["O", 0.3396, 0.4681, 0.592], ["O", 0.0058, 0.3431, 0.2186], ["O", 0.8462, 0.7732, 0.0452], ["O", 0.1403, 0.5326, 0.3548], ["O", 0.8294, 0.948, 0.8599], ["Ta", 0.9643, 0.9208, 0.2931], ["Dy", 0.6267, 0.2764, 0.8098], ["O", 0.7846, 0.1637, 0.7267], ["O", 0.7235, 0.3781, 0.6418], ["O", 0.5606, 0.8861, 0.7778], ["Dy", 0.0809, 0.0108, 0.5508], ["O", 0.4115, 0.6305, 0.208], ["O", 0.0338, 0.892, 0.1461], ["O", 0.2459, 0.0257, 0.6645], ["O", 0.1683, 0.216, 0.8361], ["O", 0.3428, 0.6829, 0.4815], ["Dy", 0.0962, 0.1908, 0.117], ["O", 0.6285, 0.0627, 0.3234], ["O", 0.8478, 0.5269, 0.0095], ["O", 0.0212, 0.3406, 0.9718], ["O", 0.8906, 0.9983, 0.4384], ["O", 0.7558, 0.2952, 0.2931], ["O", 0.4098, 0.7121, 0.953], ["Ta", 0.6706, 0.5536, 0.6535], ["O", 0.3343, 0.236, 0.6225], ["Ta", 0.6145, 0.8851, 0.2619], ["O", 0.0549, 0.5496, 0.8496], ["Ta", 0.4351, 0.314, 0.0659], ["O", 0.2772, 0.8709, 0.0833], ["O", 0.7184, 0.5117, 0.1933], ["O", 0.5518, 0.1087, 0.6987], ["O", 0.4444, 0.9481, 0.5529], ["Ta", 0.6884, 0.0004, 0.7633], ["Ta", 0.737, 0.6431, 0.0852], ["Ta", 0.2621, 0.9254, 0.2378], ["Ta", 0.2971, 0.6266, 0.6414], ["O", 0.5949, 0.9498, 0.1038], ["Dy", 0.6085, 0.4265, 0.3414], ["O", 0.2236, 0.7438, 0.2581], ["O", 0.4473, 0.1445, 0.0904], ["O", 0.727, 0.9581, 0.6087], ["O", 0.9716, 0.8595, 0.6133], ["Ta", 0.3025, 0.6146, 0.3414], ["O", 0.2328, 0.0792, 0.2026], ["Ta", 0.9526, 0.8978, 0.9815], ["O", 0.1296, 0.6258, 0.6256]]}, "notes_on_the_results": {"known_limit": "Against 12 measured cases on GaN and SiC, ten of this method's conduction edges were within about 0.8 eV, as often high as low. MgO's was about 3 eV too low, and that of an oxide of Al and Ti 1.5 eV too high. So a change in the barrier for electrons between insulators was no better than predicting none. Where our DFT code holds a lanthanide's 4f shell in the core, it uses pslibrary's PAW files with an added f projector. That projector was set by agreement with VASP, so a repeat in VASP isn't wholly independent. "}, "run_times": ["r²SCAN and HSE06 on the channel's crystal in our DFT code (4 atoms): 11 s on 16 vCPUs (Intel Xeon).", "melt, quench and vibrations of the glass with PET-MAD, 6 runs (96 atoms): 2,187 to 2,338 s each on 4 vCPUs (AMD EPYC).", "r²SCAN relaxation of the glass in our DFT code, 6 runs (96 atoms): 128 to 1,449 s each on 16 vCPUs (AMD EPYC, Intel Xeon).", "levels of the glass in our DFT code, once with HSE06 and twice with dielectric-dependent PBE0, 6 runs (96 atoms): 197 to 603 s each on 16 vCPUs (AMD EPYC, Intel Xeon).", "melt and quench of the insulator on the channel with PET-MAD, 10 runs (273 atoms): 605 to 2,286 s each on 16 vCPUs (AMD EPYC, Intel Xeon).", "r²SCAN relaxation of the stack in our DFT code, 10 runs (363 atoms): 354 to 879 s each on 16 vCPUs (AMD EPYC, Intel Xeon)."]}